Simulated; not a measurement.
{"formula": "MgGe(SO4)3", "space_group": "R3c", "property": "relaxed structure and formation energy", "method": {"name": "r²SCAN", "program": "dft", "known_error": "On oxides and halides in our tests, it missed measured formation enthalpies by 0.07 eV per atom and volumes by 1% on average. Its competing phases and elements may have used any of our builds. Put on one zero, their energies agreed within 0.13 meV per atom in nine of ten, but about one magnetic run in fifty ended in another state."}, "notes": ["The hull is built from a list of measured and predicted phases of these elements, in the same method. Most of those were relaxed by a learned potential and then loosely by DFT, which in a few left the potential's cell as it was.", "A label such as O1 counts that element's sites, in the structure's order.", "Our list of phases has no other structure of this formula, so none was compared.", "The relaxed crystal is itself among the listed phases, one from the Materials Project.", "The gap in r²SCAN is typically 20 to 30% too narrow, by our tests."], "caution": "Some of these results are doubtful; see the notes after them.", "structure": {"cell": {"a": 8.139, "c": 22.682}, "sites": [["Mg", "6a", 0, 0, 0.0018], ["Ge", "6a", 0, 0, 0.2024], ["S", "18b", 0.0625, 0.3688, 0.2724], ["O", "18b", 0.0537, 0.2137, 0.5592], ["O", "18b", 0.0902, 0.207, 0.2543], ["O", "18b", 0.1009, 0.463, 0.6242], ["O", "18b", 0.1988, 0.4431, 0.3247]], "relaxed_in": "r²SCAN", "before_relaxation": {"source": "a calculated one from the Materials Project", "space_group": "R3c", "cell": {"a": 8.473, "c": 21.802}, "sites": [["Mg", "6a", 0, 0, 0], ["Ge", "6a", 0, 0, 0.2087], ["S", "18b", 0.0487, 0.3708, 0.2724], ["O", "18b", 0.0162, 0.1999, 0.5526], ["O", "18b", 0.0387, 0.1879, 0.2668], ["O", "18b", 0.1427, 0.4639, 0.6162], ["O", "18b", 0.1691, 0.4482, 0.3301]]}}, "values": {"formation_energy_eV_per_atom": -1.66, "energy_above_hull_meV_per_atom": 3, "cohesive_energy_eV_per_atom": 4.52, "band_gap_eV": 3.62, "gap_is_direct": true, "least_direct_gap_eV": 3.62, "density_g_per_cm3": 2.95, "volume_Å3_per_atom": 12.76, "magnetic_order": "none", "dimensions_of_bonding": 3, "is_polar": true, "nearest_neighbours_Å": {"S–O": 1.44, "Ge–O": 1.88, "Mg–O": 2.04}, "neighbours": {"Mg": "6 O (3 at 2.04 and 3 at 2.05 Å) [MgO₆ octahedron, angles 78 to 102°]", "Ge": "6 O at 1.88 Å [GeO₆ octahedron, angles 85 to 94°]", "S": "4 O (2 at 1.44, 1 at 1.50 and 1 at 1.53 Å)", "O1 and O3": "1 S at 1.44 Å and 1 Mg at 2.04 to 2.05 Å", "O2 and O4": "1 S at 1.50 to 1.53 Å and 1 Ge at 1.88 Å (S–O–Ge 139 to 143°)"}, "lowest_mixture_of_other_formulas": [{"formula": "MgS2O7", "space_group": "P-1", "share_of_atoms": 0.588, "formation_energy_eV_per_atom": -1.793, "structure_is_from": "the Materials Project"}, {"formula": "Ge(SO4)2", "space_group": "P-3", "share_of_atoms": 0.324, "formation_energy_eV_per_atom": -1.385, "structure_is_from": "our own calculations"}, {"formula": "GeO2", "space_group": "P4_2/mnm", "share_of_atoms": 0.088, "formation_energy_eV_per_atom": -1.818, "structure_is_from": "the Materials Project"}], "energy_above_that_mixture_meV_per_atom": 3}, "notes_on_the_results": {"notes": ["DFT reaches this structure both by itself and after a learned potential has taken the relaxation's first steps. No distortion of lower symmetry was looked for, except any that an order of spins or orbitals brings, so the crystal may be unstable against one.", "The crystal's relaxation moved far from the starting structure.", "Through its 6 O, Mg shares corners with 6 S. Through its 6 O, Ge shares corners with 6 S. Through its 4 O, S shares corners with 2 Mg and 2 Ge.", "The formation energy is relative to hcp Mg, diamond Ge, orthorhombic S₈ and O₂ molecules.", "No moments survive from a start with parallel spins.", "The band gap is direct, at Γ."]}, "run_times": {"relaxation_and_ground_state": ["The learned potential PET-MAD, first guess at the structure, which DFT may not use (34 atoms): 18 s on 4 vCPUs (AMD EPYC).", "r²SCAN single point, 2 runs (34 atoms, spin-polarised): 24 s (25 k-points) and 28 s (3×3×3 k-mesh) on 4 vCPUs (AMD EPYC).", "r²SCAN single point (34 atoms, 108 k-points): 13 s on 16 vCPUs (AMD EPYC).", "r²SCAN relaxation, 2 runs (34 atoms): 12 s (25 k-points, 5 steps) and 13 s (16 k-points, 8 steps) on 16 vCPUs (AMD EPYC).", "r²SCAN single point with band energies (34 atoms, 25 k-points, bands at 35 k-points): 18 s on 16 vCPUs (AMD EPYC).", "r²SCAN single point with band energies (34 atoms, 25 k-points, bands at 3 k-points): 20 s on 4 vCPUs (AMD EPYC).", "Together these used 21 vCPU-minutes."]}}